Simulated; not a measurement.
{"formula": "ZnAl2Te4", "space_group": "Fd-3m", "property": "refractive index and optical absorption", "method": {"name": "r²SCAN with spin–orbit coupling, by independent particles, with the shift that would give HSE06's gap without the coupling, and without excitons, local fields or phonons", "program": "dft", "known_error": "In our tests it missed 15 measured gaps of compounds of Tl, Pb or Bi by 0.4 eV on average, mostly too low, and eight refractive indices were 4% too high."}, "notes": ["Each transition is smeared by 0.1 eV, which limits how well an onset is placed.", "The onsets share the error of HSE06's gap. In our tests on 150 semiconductors to which it gave 1 to 4 eV, HSE06 missed the measured gap by 0.3 eV on average, and was up to about 1 eV too narrow in ionic ones.", "The remaining notes are on the crystal's structure and ground state.", "Without spin–orbit coupling, a narrow gap in r²SCAN+rVV10 of a compound of Sb, Te, Hg or Tl can be too wide as well as too narrow.", "With spin–orbit coupling a gap in r²SCAN+rVV10 is usually too narrow, so it needn't be nearer the real one than the gap without."], "caution": "Some of these results are doubtful; see the notes after them.", "structure": {"origin_choice": 2, "cell": {"a": 11.5}, "sites": [["Zn", "8a", 0.125, 0.125, 0.125], ["Al", "16d", 0.5, 0.5, 0.5], ["Te", "32e", 0.2579, 0.2579, 0.2579]], "relaxed_in": "r²SCAN+rVV10", "starting_structure": "a calculated one from the Open Quantum Materials Database"}, "values": {"refractive_index_at_long_wavelengths": 3.09, "electronic_permittivity": 9.57, "refractive_index_at_589_nm": 3.47, "abbe_number": null, "onset_of_direct_absorption_at_1_per_μm_eV": 1.43, "onset_above_band_gap_eV": 0.48, "onset_of_direct_absorption_at_10_per_μm_eV": 2.7, "direct_absorption_at_589_nm_per_μm": 3.5, "efficiency_of_an_ideal_solar_cell_0.5_μm_thick_by_direct_absorption_percent": 19.1}, "ground_state": {"method": "r²SCAN+rVV10", "program": "dft", "energy_above_hull_meV_per_atom": 72, "magnetic_order": "none"}, "notes_on_the_results": {"notes": ["Every transition is moved up by 0.29 eV, which without the coupling would make the least direct gap 1.39 eV, as in HSE06. The coupling narrows r²SCAN's least direct gap by 0.38 eV, to 0.72 eV, which the shift makes 1.01 eV. It narrows r²SCAN's band gap by 0.22 eV, and the same change turns the 1.17 eV in HSE06 into 0.95 eV.", "Direct absorption that is under 1 per μm, but can still matter in a thick piece, begins at the least direct gap of 1.01 eV.", "Up to 8 eV, the mean ε₂, smoothed by 0.1 eV, has peaks of 18 at 4.1 eV and 17 at 5.2 eV.", "Light of 589 nm lies above the direct gap, so the index there is the real part of a complex one, which we haven't tested and which can change fast with the wavelength. The index rises by 0.2948 from 656 to 486 nm, for an Abbe number of 8.4, which doesn't count, since the crystal absorbs at or near those wavelengths.", "Sunlight (AM1.5G) offers 51.1 mA/cm² above the band gap of 0.95 eV, of which a film 500 nm thick on a mirror, with no reflection at its front, absorbs 32.0 by direct transitions. With only the radiative loss of a perfect absorber with that gap, a film's efficiency would be 19.1%.", "Without the coupling, by the same functional and shift, absorption would reach 1 per μm at 1.62 eV, which is 0.45 eV above its band gap of 1.17 eV; at 589 nm the absorption would be 3.4 per μm and the index 3.46; a film's efficiency would be 20.5%.", "The remaining notes are on the crystal's structure and ground state.", "The crystal lies 72 meV per atom above another structure of this formula, a measured one (COD 1537369) in space group I-4."]}, "run_times": {"this_property": ["r²SCAN single point, 2 runs (14 atoms): 4 s (3×3×3 k-mesh) and 8 s (5×5×5 k-mesh) on 4 vCPUs (Intel Xeon).", "r²SCAN single point with band energies, 3 runs (14 atoms, 4×4×4 k-mesh): from 8 s (bands at 9 k-points) to 17 s (bands at 33 k-points) on 4 vCPUs (Intel Xeon), summing to 39 s.", "HSE06 single point with band energies (14 atoms, 4×4×4 k-mesh, bands at 1 k-point): 20 s on 16 vCPUs (AMD EPYC).", "r²SCAN+SOC single point with band energies (14 atoms, 4×4×4 k-mesh, with a search for the band edges over many further k-points): 7 s on 16 vCPUs (AMD EPYC).", "r²SCAN+SOC single point with independent-particle optics (14 atoms, 5×5×5 k-mesh, 20×20×20 k-mesh for the optics, 302 bands): 9.0 min on 16 vCPUs (AMD EPYC).", "r²SCAN single point with independent-particle optics (14 atoms, 5×5×5 k-mesh, 20×20×20 k-mesh for the optics, 151 bands): 94 s on 16 vCPUs (Intel Xeon).", "r²SCAN single point with independent-particle optics (14 atoms, 5×5×5 k-mesh, 151 bands, k·p interpolation between the k-points): 29 s on 4 vCPUs (AMD EPYC).", "Together these used 3.0 vCPU-hours."]}}